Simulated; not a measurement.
{"formula": "CaZn2In", "space_group": "Fm-3m", "property": "optical response and colour of a metal", "method": {"name": "r²SCAN", "program": "dft", "known_error": "In our tests on 21 metals, its reflectance near 633 nm missed the measured one by 4 percentage points in the median, but by 19 to 28 in copper, TiN and AuAl₂, and in an earlier test by 38 in VN."}, "notes": ["The spectrum is that of independent particles, without local fields or spin–orbit coupling. The free electrons' damping isn't calculated, but taken as 0.1 eV. The transitions between bands are smeared by 0.1 eV, and their lifetimes, which would smooth peaks and dips, are left out.", "A reflectance is a flat surface's at normal incidence, and the colour is that of its mirror reflection in daylight. They and ε are means over polarisations. The film is free-standing and has that mean ε, and the sunlight is AM1.5G. The sphere is far smaller than the wavelength, and a value for a range is a mean over photon energy. The dip is the lowest clear local minimum from 390 to 750 nm, and its place is only rough.", "The lowest plasmon is taken as the first energy at which ε₁ rises through zero with an ε₂ under 2, or under 5 if that zero is sharp. The strongest peak of energy loss can lie far higher. Over 8 eV ε₁ often grazes zero, so the plasmon can be many eV wide, and another zero could have counted. Its energy hasn't been tested against measurement."], "structure": {"cell": {"a": 6.866}, "sites": [["Ca", "4a", 0, 0, 0], ["Zn", "8c", 0.25, 0.25, 0.25], ["In", "4b", 0.5, 0.5, 0.5]], "relaxed_in": "r²SCAN", "starting_structure": "a calculated one from the Alexandria database"}, "values": {"unscreened_plasma_energy_of_free_electrons_eV": 6.83, "lowest_plasmon_eV": 12.22, "interband_onset_eV": null, "reflectance_percent": {"450 nm": 59, "550 nm": 74, "633 nm": 79, "650 nm": 80}, "permittivity_at_633_nm": {"ε1": -24, "ε2": 19}, "dip_in_reflectance": {"wavelength_nm": 440, "reflectance_percent": 58}, "interband_ε2": {"0.5 eV": 18, "0.75 eV": 43, "1 eV": 32, "1.25 eV": 30, "1.5 eV": 43, "2 eV": 17, "3 eV": 13, "5 eV": 4.6}, "plasmonic_quality_−ε1/ε2_at_633_nm": 1.3, "colour_CIELAB": {"L*": 89, "a*": -1, "b*": 11, "C*": 11}, "sunlight_absorbed_by_an_opaque_piece_percent": 27, "daylight_through_a_10_nm_film_percent": 23, "absorption_of_a_small_sphere_in_water_um2_per_um3": {"400 to 700 nm": 15, "700 to 1350 nm": 3.3}, "mean_interband_ε2_from_800_to_2500_nm": 34}, "ground_state": {"method": "r²SCAN", "program": "dft", "energy_above_hull_meV_per_atom": 140, "magnetic_order": "none"}, "notes_on_the_results": {"notes": ["With the transitions between bands, the lowest plasmon lies at 12.22 eV, where the mean ε₁ rises through zero and ε₂, with the free electrons' part, is 0.34.", "Up to 8 eV, the mean ε₂ of the transitions between bands has local peaks of 43 at 0.8 eV, 50 at 1.6 eV and 13 at 3.1 eV. It is already over 1 at 0.3 eV, the lowest energy that is looked at, so no onset is given. A clear window, in which it stays under 1 just above the plasmon, is looked for only where the plasmon lies under 5 eV.", "The absorption of a small sphere of it in water has no strong, clear peak between 0.5 and 5 eV, but rises to 107 μm² per μm³ by 5 eV. The sphere's plasmon needs ε₁ near −3.5 and a small ε₂."]}, "run_times": {"this_property": ["r²SCAN single point with independent-particle optics (4 atoms, 9×9×9 k-mesh, 53 bands, k·p interpolation between the k-points): 26 s on 4 vCPUs (Intel Xeon)."]}}